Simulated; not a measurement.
{"formula": "C8H9NO6", "space_group": "Pc", "property": "relaxed structure and formation energy", "method": {"name": "r²SCAN+rVV10", "program": "dft", "known_error": "On molecular and organic crystals with hydrogen in our tests, none with a Hubbard U, it put 14 formation energies 0.1 eV per atom below their measured enthalpies, and made volumes 5% too small, on average. Its competing phases and elements may have used any of our builds. Put on one zero, their energies agreed within 0.13 meV per atom in nine of ten, but about one magnetic run in fifty ended in another state."}, "notes": ["The hull is built from a list of measured and predicted phases of these elements, in the same method. Most of those were relaxed by a learned potential and then loosely by DFT, which in a few left the potential's cell as it was.", "The formation energy leaves out zero-point energy, which matters with so much hydrogen, and in our tests those of compounds rich in N–H bonds lay 0.06 to 0.19 eV per atom below their measured enthalpies.", "The cohesive energy is relative to free atoms, and not to free molecules.", "An organic compound can lie far above the hull and still keep, since its bonds change only over high barriers.", "The groups are judged by their atoms' distances, and leave out bonds to metals.", "A label such as C1 counts that element's sites, in the structure's order.", "The formation energy is relative to graphite, H₂ molecules, O₂ molecules and N₂ molecules.", "Our list of phases has no other structure of this formula, so none was compared.", "In a crystal of molecules, the gap in r²SCAN+rVV10 was typically 35 to 45% narrower than by G₀W₀ in our tests."], "structure": {"cell": {"a": 3.882, "b": 13.105, "c": 8.56, "beta": 102.37}, "sites": [["C", "2a", 0, 0.0522, 0], ["C", "2a", 0.0181, 0.2571, 0.3538], ["C", "2a", 0.0534, 0.1239, 0.867], ["C", "2a", 0.1256, 0.4344, 0.4269], ["C", "2a", 0.1604, 0.2325, 0.9269], ["C", "2a", 0.263, 0.2306, 0.4877], ["C", "2a", 0.3661, 0.4023, 0.5594], ["C", "2a", 0.9469, 0.361, 0.3192], ["H", "2a", 0.0767, 0.4847, 0.9059], ["H", "2a", 0.2881, 0.0935, 0.8298], ["H", "2a", 0.331, 0.1523, 0.5183], ["H", "2a", 0.3479, 0.1296, 0.1333], ["H", "2a", 0.514, 0.4548, 0.6456], ["H", "2a", 0.6261, 0.2814, 0.6851], ["H", "2a", 0.5928, 0.3313, 0.1269], ["H", "2a", 0.7908, 0.0778, 0.6563], ["H", "2a", 0.8858, 0.1979, 0.2759], ["O", "2a", 0.0146, 0.307, 0.8537], ["O", "2a", 0.2098, 0.065, 0.1416], ["O", "2a", 0.4132, 0.2341, 0.0517], ["O", "2a", 0.7197, 0.3915, 0.1907], ["O", "2a", 0.7608, 0.126, 0.7406], ["O", "2a", 0.7824, 0.0165, 0.4769], ["N", "2a", 0.4332, 0.3024, 0.587]], "relaxed_in": "r²SCAN+rVV10", "before_relaxation": {"source": "a measured one from the Crystallography Open Database", "space_group": "Pc", "cell": {"a": 4.061, "b": 13.144, "c": 8.8, "beta": 104.84}, "sites": [["C", "2a", 0, 0.0539, 0], ["C", "2a", 0.0139, 0.2588, 0.3597], ["C", "2a", 0.054, 0.1245, 0.8714], ["C", "2a", 0.1158, 0.4332, 0.4338], ["C", "2a", 0.1527, 0.2335, 0.9283], ["C", "2a", 0.2586, 0.2327, 0.49], ["C", "2a", 0.3575, 0.402, 0.5624], ["C", "2a", 0.9369, 0.3613, 0.3291], ["H", "2a", 0.0711, 0.498, 0.9162], ["H", "2a", 0.2431, 0.097, 0.8342], ["H", "2a", 0.3071, 0.164, 0.5122], ["H", "2a", 0.3181, 0.119, 0.1422], ["H", "2a", 0.4731, 0.45, 0.6342], ["H", "2a", 0.5921, 0.285, 0.6672], ["H", "2a", 0.6091, 0.342, 0.1522], ["H", "2a", 0.7721, 0.077, 0.6862], ["H", "2a", 0.8981, 0.209, 0.2912], ["O", "2a", 0.0121, 0.3064, 0.8545], ["O", "2a", 0.2096, 0.0659, 0.1405], ["O", "2a", 0.3974, 0.236, 0.0551], ["O", "2a", 0.7009, 0.3918, 0.2018], ["O", "2a", 0.7674, 0.1265, 0.7428], ["O", "2a", 0.7892, 0.0118, 0.4764], ["N", "2a", 0.4312, 0.3035, 0.5874]]}}, "values": {"formation_energy_eV_per_atom": -0.581, "energy_above_hull_meV_per_atom": 175, "cohesive_energy_eV_per_atom": 4.94, "band_gap_eV": 3.95, "gap_is_direct": false, "least_direct_gap_eV": 4.04, "density_g_per_cm3": 1.68, "volume_Å3_per_atom": 8.86, "magnetic_order": "none", "covalent_groups_of_non_metals_per_formula_unit": {"C3H3O5": 1, "C5H6NO": 1}, "dimensions_of_bonding": 0, "is_polar": true, "nearest_neighbours_Å": {"H–O": 0.98, "H–N": 1.04, "C–H": 1.08, "C–O": 1.22}, "neighbours": {"C1 and C5": "2 O at 1.22 to 1.32 Å (121 to 127° apart) and 1 C at 1.52 to 1.54 Å", "C2 and C4": "1 H at 1.08 to 1.09 Å and 2 C at 1.37 to 1.41 Å (C–C–C 119°)", "C3": "1 H at 1.10 Å, 1 O at 1.39 Å and 2 C at 1.52 and 1.54 Å", "C6 and C7": "1 H at 1.08 Å, 1 N at 1.34 Å and 1 C at 1.37 Å (N–C–C 121°)", "C8": "1 O at 1.32 Å and 2 C at 1.41 Å", "H1, H2, H3, H5 and H9": "1 C at 1.08 to 1.10 Å", "H4, H7 and H8": "1 O at 0.98 to 1.02 Å, facing 1 O at 1.53 to 1.73 Å (O–H···O 153 to 173°)", "H6": "1 N at 1.04 Å, facing 1 O at 1.88 Å (N–H···O 154°)", "O1, O3 and O6": "1 C at 1.22 to 1.29 Å", "O2, O4 and O5": "1 H at 0.98 to 1.02 Å and 1 C at 1.32 to 1.39 Å", "N": "1 H at 1.04 Å and 2 C at 1.34 Å (C–N–C 121°)"}, "lowest_mixture_of_other_formulas": [{"formula": "NH4HCO3", "space_group": "Pccn", "share_of_atoms": 0.417, "formation_energy_eV_per_atom": -0.965, "structure_is_from": "the Materials Project"}, {"formula": "C", "share_of_atoms": 0.271}, {"formula": "H2O", "space_group": "R-3", "share_of_atoms": 0.25, "formation_energy_eV_per_atom": -1.067, "structure_is_from": "the Materials Project"}, {"formula": "CO2", "space_group": "Pa-3", "share_of_atoms": 0.062, "formation_energy_eV_per_atom": -1.384, "structure_is_from": "the Materials Project"}], "energy_above_that_mixture_meV_per_atom": 175}, "measured": ["Measured at 298 K: a = 4.061 Å, b = 13.144 Å, c = 8.800 Å and β = 104.84° (Fukunaga et al., Acta Crystallographica, Section C: Crystal Structure Communications, 2004; COD 2014475). The relaxed volume is 6.3% smaller. In the measured cell, the relaxed fractional coordinates put every atom but H within 0.10 Å of its measured place, and every H within 0.26 Å. A measured place of H is often rough, above all where it was found with X-rays, which hardly see H and put it too near the atom that it is bonded to.", "Measured: volume 9.46 Å³/atom (298 K, diffraction)."], "notes_on_the_results": {"notes": ["DFT reaches this structure both by itself and after a learned potential has taken the relaxation's first steps. No distortion of lower symmetry was looked for, except any that an order of spins or orbitals brings, so the crystal may be unstable against one.", "Its volume ends 6% smaller than in the measured structure from which it began. The calculation leaves out thermal and zero-point expansion.", "The strongest bonds, judged by their lengths, form separate C₅H₆ON and C₃H₃O₅ groups, and the shortest contact between those is H–O at 1.53 Å. Between atoms other than H it is O–O at 2.55 Å.", "No moments survive from a start with parallel spins.", "The band gap is indirect, from the zone-boundary point k = (0.5, 0, 0) to Γ. The least direct gap lies at the zone-boundary point k = (0.5, 0, 0). Here k is in the reciprocal axes of the conventional cell."]}, "run_times": {"relaxation_and_ground_state": ["The learned potential PET-MAD, first guess at the structure, which DFT may not use (48 atoms): 39 s on 4 vCPUs (AMD EPYC).", "r²SCAN+rVV10 single point, 2 runs (48 atoms, 24 k-points, spin-polarised): 18 to 19 s each on 16 vCPUs (Intel Xeon).", "r²SCAN+rVV10 relaxation, 4 runs (48 atoms): from 17 s (16 k-points, 6 steps) to 38 s (96 k-points, 2 steps) on 16 vCPUs (Intel Xeon), summing to 2.0 min.", "r²SCAN+rVV10 single point with band energies, 3 runs (48 atoms, 24 k-points): from 16 s (bands at 20 k-points) to 27 s (bands at 63 k-points) on 16 vCPUs (Intel Xeon), summing to 63 s.", "Together these used 62 vCPU-minutes."]}}